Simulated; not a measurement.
{"formula": "K4NiO4", "space_group": "P4_2/nmc", "property": "refractive index and optical absorption", "method": {"name": "r²SCAN+U by independent particles, moved to HSE06's gap, without excitons, local fields, phonons or spin–orbit coupling", "program": "dft", "known_error": "We have no test on magnets, and in our tests on 54 other crystals with direct gaps over 1.2 eV, it missed the refractive index measured below the gap by 3% on average."}, "notes": ["The onsets share the error of HSE06's gap. In our tests on 44 magnetic insulators of 3d metals, HSE06 missed the measured gap, mostly an edge of absorption, by 0.7 eV on average, and was usually too wide.", "The remaining notes are on the crystal's structure and ground state.", "In our tests on oxides, the gap in r²SCAN with a U missed measured ones by 0.5 eV on average, and was about as often too wide as too narrow.", "r²SCAN+U can choose the wrong magnetic order, or give one to a crystal that really has none."], "caution": "Some of these results are doubtful; see the notes after them.", "values": {"refractive_index_at_long_wavelengths": 1.88, "electronic_permittivity": 3.52, "refractive_index_at_589_nm": 2.41, "refractive_index_at_589_nm_by_polarisation": {"across c": 2.13, "along c": 2.88}, "birefringence_at_long_wavelengths": 0.077, "birefringence_at_589_nm": 0.749, "abbe_number": null, "onset_of_direct_absorption_at_1_per_μm_eV": 2.18, "onset_above_band_gap_eV": 0.27, "onset_of_direct_absorption_at_10_per_μm_eV": 2.21, "direct_absorption_at_589_nm_per_μm": 0.18, "efficiency_of_an_ideal_solar_cell_0.5_μm_thick_by_direct_absorption_percent": 13.4}, "structure": {"origin_choice": 2, "cell": {"a": 7.375, "c": 5.831}, "sites": [["K", "8g", 0.25, 0.0308, 0.6156], ["Ni", "2a", 0.75, 0.25, 0.75], ["O", "8g", 0.25, 0.5462, 0.0741]], "relaxed_in": "r²SCAN+U (U = 2.4 eV on Ni)", "starting_structure": "a calculated one from the Alexandria database"}, "ground_state": {"method": "r²SCAN+U", "program": "dft", "energy_above_hull_meV_per_atom": 67, "magnetic_order": "antiferromagnetic"}, "notes_on_the_results": {"notes": ["Every transition is moved up by 1.33 eV, which makes the least direct gap 2.00 eV, as in HSE06. The band gap in HSE06 is 1.91 eV, and without phonons nothing is absorbed between the two.", "The transition across r²SCAN+U's least direct gap, at M, is forbidden or nearly so: its Kane energy 2|p|²/m is under 0.01 eV. No transition at that point up to 3.0 eV higher has a mean Kane energy of 1 eV.", "The polarisations' onsets lie close together: their spread, from where one reaches 1 per μm to where all do, is 0.05 eV.", "Up to 9 eV, the mean ε₂, smoothed by 0.1 eV, has 7 peaks, of which the lowest in energy and the most prominent are 3.9 at 2.3 eV, 3.5 at 3.7 eV, 1.8 at 4.7 eV and 3.7 at 6.5 eV.", "Light of 589 nm lies above the direct gap, so the index there is the real part of a complex one, which we haven't tested and which can change fast with the wavelength. The mean index doesn't rise from 656 nm to 486, where it is 2.13 and 0.88, so it has no Abbe number.", "Sunlight (AM1.5G) offers 16.8 mA/cm² above the band gap of 1.91 eV, of which a film 500 nm thick on a mirror, with no reflection at its front, absorbs 9.1 by direct transitions. With only the radiative loss of a perfect absorber with that gap, a film's efficiency would be 13.4%. That is as uncertain as the absorption near the edge.", "The shift exceeds the gap that it corrects, so the strength of the absorption near the edge is uncertain. Where that absorption is strong, the index is uncertain too, even at long wavelengths. In a magnet one shift for all transitions is crude, and those within an ion's own shell, which colour many such crystals, are missing."]}, "run_times": {"this_property": ["HSE06 single point with band energies (18 atoms, 36 k-points, bands at 4 k-points, spin-polarised): 62 s on 16 vCPUs (Intel Xeon).", "r²SCAN+U single point with independent-particle optics (18 atoms, 175 k-points, 152 bands, k·p interpolation between the k-points, spin-polarised): 69 s on 16 vCPUs (Intel Xeon).", "r²SCAN+U single point with independent-particle optics (18 atoms, 175 k-points, 1 k-point for the optics, 35 empty bands, spin-polarised): 73 s on 16 vCPUs (Intel Xeon).", "Together these used 54 vCPU-minutes."]}}